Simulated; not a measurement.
{"fragment": "N(CH3)2", "formula": "C2H6N", "face": "Rh(111)", "about": "Part of a network of reactions for the thermal atomic layer deposition of Rh on itself. The slab was cut from the crystal at rev-vdW-DF2's lattice (a = 3.811 Å), and is 6.6 Å thick, with its lowest 50% of atoms held. In rev-vdW-DF2's tests of this slab with Cl, CO and an adatom, a finer k-mesh than the energies' moved an energy of adsorption by up to 0.01 eV (0.6%), a wider cell (where the site was the same) by 0.04 eV (2.1%), and more held layers by 0.06 eV (3.0%), where the percentages are of those energies' mean size. The clean slab has no moment in rev-vdW-DF2, but r²SCAN+rVV10 has a magnetic state that is 3 meV an atom lower, which isn't used.", "method": "Plane-wave PAW DFT. rev-vdW-DF2 made the structures and vibrations, from starts that learned potentials proposed, and r²SCAN+rVV10, optB88-vdW and RPBE are single points on those structures. optB88-vdW is close kin to rev-vdW-DF2, so their agreement shows little, and RPBE has no dispersion, so it binds large fragments too weakly. A star marks what is adsorbed. Each fragment is alone in its cell on a clean face, where a film that grows is crowded and rough. Energies are electronic, with no zero-point energy unless they say so. The slab is Rh64, with its lowest 32 atoms held, in a cell of 1.01 nm² by 22.5 Å, with a dipole correction. Its k-mesh is 2×2 shifted for structures and 3×3 shifted for energies, which are extrapolated from a Gaussian smearing of 0.2 eV. Each energy had a search for lower electronic states. rev-vdW-DF2's also tested for a magnet, and the other methods have spin only where it found one. Free molecules and solids were relaxed in rev-vdW-DF2 too, in cells and meshes of their own, and each method has one cutoff for them and the slab. Atoms count as bonded within 1.22 times the sum of their covalent radii plus 0.1 Å, and hollows of different stacking aren't told apart. Wavenumbers are with the slab held still, so by the reduced mass the stretch of a bond to one of its atoms is too low, by up to about half where that atom is much the lighter.", "search": "The learned potential PET-MAD relaxed 112 starts, which were made by docking it at random sites. It then tried 64 changes to the lowest. Another learned potential relaxed 144 more starts. DFT relaxed 2 of the proposed structures.", "known_errors": ["Against 9 binding energies of H, O and small molecules on Ru, Rh and Ir, derived from measurements, the mean absolute error was 0.33 eV (29% of the mean size) in rev-vdW-DF2, 0.49 (43%) in r²SCAN+rVV10, 0.33 (29%) in optB88-vdW and 0.29 (25%) in RPBE. In rev-vdW-DF2, all of them were too strong. RPBE's error is mostly that of NH₃ and two alkanes, which it binds too weakly or not at all. In rev-vdW-DF2, 7 differences between them of over 0.2 eV (0.61 on average) were 25% off, and 100% had the right sign. So rev-vdW-DF2 missed our pass mark (0.2 eV and 25%, with differences under 50% off and 85% right in sign). Trends between faces are barely tested. No measured case had a halogen, a precursor or a large ligand, or was on Mo or a compound.", "A random 75 early fragments were searched again, about three times as hard and from another seed. In rev-vdW-DF2 that found a state over 0.1 eV lower (3% of a mean formation energy) in 6 of them, by at most 0.8 eV. The larger ones among them had had about 50 to 65 starts on PET-MAD, where later ones have 112."], "first_starts_that_became_something_else_on_PET-MAD": {"CH3NCH2* + H*": 6, "CH3NCH* + 2 H*": 4}, "formation_energy_eV": {"reaction": "2 CH4(g) + NH3(g) → N(CH3)2* + 2.5 H2(g)", "rev-vdW-DF2": 1.13, "r²SCAN+rVV10": 1.17, "optB88-vdW": 1.1, "RPBE": 2.51, "range": "1.41 eV, 95% of their mean size (0.07 eV without RPBE)", "signs": "agree"}, "in_rev-vdW-DF2": {"bonded": "N to 2 Rh", "bonds_to_the_slab_Å": {"N5–Rh(s)": [2.1, 2.1]}, "own_bonds_Å": {"C1–H2": 1.1, "C1–H3": 1.11, "C1–H4": 1.1, "C1–N5": 1.47, "N5–C6": 1.47, "C6–H7": 1.11, "C6–H8": 1.1, "C6–H9": 1.1}, "bader_charge_e": -0.16, "bader_charges_e": {"C1": 0.31, "H2": 0.03, "H3": 0.01, "H4": 0.03, "N5": -0.89, "C6": 0.31, "H7": 0.01, "H8": 0.03, "H9": 0.03}, "work_function_eV": {"clean": 5.43, "with_it": 4.56}, "d_band_centre_of_the_bonded_atoms_when_clean_eV": -1.77, "largest_move_of_a_slab_atom_Å": 0.13, "wavenumbers_cm-1": "110 128 151 194 226 278 293 408 506 892 991 1036 1082 1102 1163 1339 1360 1377 1402 1413 1430 2750 2756 2911 2915 2963 2964", "poses_and_their_eV_above_it_on_the_structures_mesh": [["N to 2 Rh", 0.0], ["N to 1 Rh", 0.5]], "structure_Å": "C1 0.00 0.00 2.64; H2 -0.45 -0.78 3.27; H3 0.82 -0.49 2.07; H4 0.46 0.78 3.27; N5 -1.02 0.59 1.76; C6 -2.05 1.18 2.63; H7 -2.87 1.66 2.05; H8 -1.60 1.96 3.27; H9 -2.51 0.40 3.26; Rh(s) -1.66 -0.56 0.12; Rh(s) -0.34 1.72 0.12"}, "run_times": ["a search for a fragment's poses with the learned potential PET-MAD (73 atoms): 689 s on 16 vCPUs (AMD EPYC).", "relaxations with a learned potential, and not DFT (73 atoms): 10 s on one shared H100.", "rev-vdW-DF2 relaxation of a slab, 3 runs (64 to 73 atoms): 27 to 90 s each on 16 vCPUs (AMD EPYC).", "rev-vdW-DF2 single point on a slab, with a search for lower electronic states, 3 runs (64 to 73 atoms): 21 to 353 s each on 16 vCPUs (AMD EPYC).", "r²SCAN+rVV10 single point on a slab, with a search for lower electronic states, 2 runs (64 to 73 atoms): 103 to 175 s each on 16 vCPUs (AMD EPYC).", "optB88-vdW single point on a slab, with a search for lower electronic states, 2 runs (64 to 73 atoms): 43 to 59 s each on 16 vCPUs (AMD EPYC).", "RPBE single point on a slab, with a search for lower electronic states, 2 runs (64 to 73 atoms): 26 to 51 s each on 16 vCPUs (AMD EPYC).", "rev-vdW-DF2 force constants of an adsorbate by finite differences in the DFT code, 2 runs (73 atoms): 376 to 429 s each on 16 vCPUs (AMD EPYC)."]}